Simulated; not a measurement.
{"formula": "C12H23N2P", "space_group": "Cmc2_1", "property": "relaxed structure and formation energy", "method": {"name": "r²SCAN+rVV10", "program": "dft", "known_error": "On molecular and organic crystals with hydrogen in our tests, none with a Hubbard U, it put 14 formation energies 0.1 eV per atom below their measured enthalpies, and made volumes 5% too small, on average. Its competing phases and elements may have used any of our builds. Put on one zero, their energies agreed within 0.13 meV per atom in nine of ten, but about one magnetic run in fifty ended in another state."}, "notes": ["The hull is built from a list of measured and predicted phases of these elements, in the same method. Most of those were relaxed by a learned potential and then loosely by DFT, which in a few left the potential's cell as it was.", "The formation energy leaves out zero-point energy, which matters with so much hydrogen, and in our tests those of compounds rich in N–H bonds lay 0.06 to 0.19 eV per atom below their measured enthalpies.", "The cohesive energy is relative to free atoms, and not to free molecules.", "An organic compound can lie far above the hull and still keep, since its bonds change only over high barriers.", "The groups are judged by their atoms' distances, and leave out bonds to metals.", "A label such as C1 counts that element's sites, in the structure's order.", "The formation energy is relative to graphite, H₂ molecules, black P (measured enthalpies usually start from red P or else from white P, which lies higher) and N₂ molecules.", "Our list of phases has no other structure of this formula, so none was compared.", "In a crystal of molecules, the gap in r²SCAN+rVV10 was typically 35 to 45% narrower than by G₀W₀ in our tests."], "values": {"formation_energy_eV_per_atom": -0.123, "energy_above_hull_meV_per_atom": 119, "cohesive_energy_eV_per_atom": 4.32, "band_gap_eV": 3.79, "gap_is_direct": true, "least_direct_gap_eV": 3.79, "density_g_per_cm3": 1.14, "volume_Å3_per_atom": 8.65, "magnetic_order": "none", "covalent_groups_of_non_metals_per_formula_unit": {"C12H23N2P": 1}, "dimensions_of_bonding": 0, "is_polar": true, "nearest_neighbours_Å": {"H–N": 1.02, "C–H": 1.08, "C–N": 1.17, "C–C": 1.37, "P–N": 1.73}, "neighbours": {"C1": "1 N at 1.17 Å and 1 C at 1.39 Å (N–C–C 177°)", "C2": "1 H at 1.08 Å and 2 C at 1.37 and 1.39 Å (C–C–C 124°)", "C3": "1 N at 1.35 Å and 2 C at 1.37 and 1.49 Å", "C4, C6, C7 and C8": "3 H at 1.09 to 1.10 Å and 1 C at 1.49 to 1.54 Å", "C5": "3 C (2 at 1.53 and 1 at 1.54 Å) and 1 P at 1.88 Å", "H1, H2, H4, H5, H6, H7, H8, H9, H10, H11, H12 and H13": "1 C at 1.08 to 1.10 Å", "H3": "1 N at 1.02 Å, facing 1 N at 2.01 Å (N–H···N 165°)", "P": "1 N at 1.73 Å and 2 C at 1.88 Å", "N1": "1 C at 1.17 Å", "N2": "1 H at 1.02 Å, 1 C at 1.35 Å and 1 P at 1.73 Å (C–N–P 126°)"}, "lowest_mixture_of_other_formulas": [{"formula": "CH4", "space_group": "I-43m", "share_of_atoms": 0.724, "formation_energy_eV_per_atom": -0.258, "structure_is_from": "the Materials Project"}, {"formula": "C", "share_of_atoms": 0.171}, {"formula": "PN2H", "space_group": "P2_12_12_1", "share_of_atoms": 0.105, "formation_energy_eV_per_atom": -0.521, "structure_is_from": "the Materials Project"}], "energy_above_that_mixture_meV_per_atom": 119}, "structure": {"cell": {"a": 10.674, "b": 12.198, "c": 10.099}, "sites": [["C", "4a", 0, 0.021, 0], ["C", "4a", 0, 0.057, 0.3997], ["C", "4a", 0, 0.168, 0.4222], ["C", "4a", 0, 0.2143, 0.5588], ["C", "8b", 0.1469, 0.4088, 0.2294], ["C", "8b", 0.1601, 0.3537, 0.0942], ["C", "8b", 0.1606, 0.4669, 0.713], ["C", "8b", 0.2511, 0.367, 0.3214], ["H", "4a", 0, 0.027, 0.2988], ["H", "4a", 0, 0.1487, 0.6317], ["H", "4a", 0, 0.1996, 0.2279], ["H", "8b", 0.0823, 0.2658, 0.5746], ["H", "8b", 0.0918, 0.3849, 0.0235], ["H", "8b", 0.098, 0.4362, 0.6361], ["H", "8b", 0.151, 0.2646, 0.0991], ["H", "8b", 0.1417, 0.4228, 0.8051], ["H", "8b", 0.158, 0.1143, 0.777], ["H", "8b", 0.2531, 0.3726, 0.054], ["H", "8b", 0.2458, 0.2783, 0.3357], ["H", "8b", 0.2478, 0.4066, 0.4184], ["H", "8b", 0.2568, 0.4477, 0.6829], ["P", "4a", 0, 0.3796, 0.3264], ["N", "4a", 0, 0.09, 0.0798], ["N", "4a", 0, 0.2378, 0.3181]], "relaxed_in": "r²SCAN+rVV10", "before_relaxation": {"source": "a measured one from the Crystallography Open Database", "space_group": "Cmc2_1", "cell": {"a": 10.99, "b": 12.257, "c": 10.519}, "sites": [["C", "4a", 0, 0.0177, 0], ["C", "4a", 0, 0.0572, 0.3997], ["C", "4a", 0, 0.1666, 0.4164], ["C", "4a", 0, 0.2168, 0.545], ["C", "8b", 0.142, 0.4052, 0.2248], ["C", "8b", 0.153, 0.3521, 0.0949], ["C", "8b", 0.1565, 0.4717, 0.7133], ["C", "8b", 0.2443, 0.3617, 0.3082], ["H", "4a", 0, 0.027, 0.3152], ["H", "4a", 0, 0.165, 0.6142], ["H", "4a", 0, 0.202, 0.2432], ["H", "8b", 0.07, 0.2604, 0.5592], ["H", "8b", 0.0926, 0.3829, 0.0381], ["H", "8b", 0.0998, 0.4441, 0.6504], ["H", "8b", 0.1397, 0.2741, 0.1028], ["H", "8b", 0.1399, 0.438, 0.7949], ["H", "8b", 0.1778, 0.1197, 0.7704], ["H", "8b", 0.2337, 0.3653, 0.0609], ["H", "8b", 0.2374, 0.283, 0.3151], ["H", "8b", 0.2386, 0.3941, 0.3921], ["H", "8b", 0.239, 0.4547, 0.6874], ["P", "4a", 0, 0.3755, 0.3174], ["N", "4a", 0, 0.0811, 0.0802], ["N", "4a", 0, 0.2347, 0.3137]]}}, "measured": ["Measured at 223 K: a = 10.990 Å, b = 12.257 Å and c = 10.519 Å (Journal of the American Chemical Society, 2009; COD 4105442). The relaxed volume is 7.2% smaller. In the measured cell, the relaxed fractional coordinates put every atom but H within 0.14 Å of its measured place, and every H within 0.30 Å. A measured place of H is often rough, above all where it was found with X-rays, which hardly see H and put it too near the atom that it is bonded to."], "notes_on_the_results": {"notes": ["DFT reaches this structure both by itself and after a learned potential has taken the relaxation's first steps. No distortion of lower symmetry was looked for, except any that an order of spins or orbitals brings, so the crystal may be unstable against one.", "Its volume ends 7% smaller than in the measured structure from which it began. The calculation leaves out thermal and zero-point expansion.", "The strongest bonds, judged by their lengths, form separate C₁₂H₂₃PN₂ groups, and the shortest contact between those is H–N at 2.01 Å. Between atoms other than H it is N–N at 3.01 Å.", "No moments survive from a start with parallel spins.", "The band gap is direct, at Γ."]}, "run_times": {"relaxation_and_ground_state": ["The learned potential PET-MAD, first guess at the structure, which DFT may not use (76 atoms): 46 s on 4 vCPUs (AMD EPYC).", "r²SCAN+rVV10 single point, 2 runs (76 atoms, 16 k-points, spin-polarised): 16 to 17 s each on 16 vCPUs (AMD EPYC).", "r²SCAN+rVV10 relaxation, 3 runs (76 atoms): from 19 s (8 k-points, 10 steps) to 57 s (16 k-points, 12 steps) on 16 vCPUs, summing to 96 s.", "r²SCAN+rVV10 single point with band energies, 2 runs (76 atoms, 16 k-points): 8 s (bands at 4 k-points) and 24 s (bands at 34 k-points) on 16 vCPUs (AMD EPYC).", "Together these used 46 vCPU-minutes."]}}